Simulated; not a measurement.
{"formula": "LuPdGa", "space_group": "Pnma", "property": "electric field gradients and quadrupole couplings", "method": {"name": "r²SCAN", "program": "our DFT code", "known_error": "In our tests on 74 crystals, 83 quadrupole couplings of various elements lay typically 10% from the measured ones, and within 25% four times in five, though small ones can be far off."}, "notes": ["The gradients are for atoms at rest. Vzz is the tensor's principal value of largest size. A coupling is the size of eQVzz/h, for the isotope's tabulated quadrupole moment Q (Stone, IAEA, INDC(NDS)-0833, 2021).", "Spin–orbit coupling is left out, which can move the gradients at and beside Lu. In our tests it moved some heavy elements' by next to nothing, and Bi's in Bi₂Se₃ by over half.", "The gradient at Pd is what is left of large parts that cancel. In our repeats of gradients over 0.3 × 10²¹ V/m² that passed our other checks, our DFT code's and VASP's sizes differed by over a quarter at 3 of 36 sites of Pd and 12 of 55 of Pt."], "caution": "Some of these results are doubtful; see the notes after them.", "values": {"sites": {"Lu": {"Vzz_1e21_V_per_m2": 4.92, "asymmetry": 0.71, "isotope": "175Lu", "quadrupole_coupling_size_MHz": 415, "highest_NQR_line_MHz": 84.2}, "Pd": {"Vzz_1e21_V_per_m2": 11.0, "asymmetry": 0.32, "isotope": "105Pd", "quadrupole_coupling_size_MHz": 176, "highest_NQR_line_MHz": 51.6}, "Ga": {"Vzz_1e21_V_per_m2": 8.35, "asymmetry": 0.11, "Vzz_axis": "along a (towards a neighbouring Pd)", "isotope": "69Ga", "quadrupole_coupling_size_MHz": 34.5, "highest_NQR_line_MHz": 17.3}}}, "structure": {"cell": {"a": 6.732, "b": 4.399, "c": 7.542}, "sites": [["Lu", "4c", 0.0129, 0.25, 0.2026], ["Pd", "4c", 0.2799, 0.25, 0.906], ["Ga", "4c", 0.1825, 0.25, 0.5774]], "relaxed_in": "r²SCAN", "starting_structure": "a calculated one from the Materials Project"}, "ground_state": {"method": "r²SCAN", "program": "our DFT code", "energy_above_hull_meV_per_atom": 0, "magnetic_order": "none"}, "notes_on_the_results": {"notes": ["Among the atoms of Ga, Vzz lies along 2 different directions.", "By Löwdin's projections, Ga's p orbital along the axis of Vzz holds 0.74 electrons, and the two across it 0.88 each on average. These counts move charge from anions to cations, so they compare only between sites with like neighbours, and to about 0.03 electron. In our tests an imbalance of under 0.2 electron followed the gradient poorly.", "At Lu and Pd, a coarser mesh of k-points may change the gradient by up to a quarter, or by 0.04 × 10²¹ V/m² where it is small.", "The remaining notes are on the crystal's structure and ground state.", "Learned potentials relaxed some other structures of this formula and put them higher, and DFT didn't calculate them, so one may still be lower."]}, "run_times": {"this_property": ["Our DFT code, r²SCAN single point with electric field gradients, 2 runs (12 atoms): 17 s (400 k-points) and 27 s (840 k-points) on 16 vCPUs (AMD EPYC).", "Our DFT code, r²SCAN single point (12 atoms, 400 k-points): 23 s on 16 vCPUs (AMD EPYC).", "Together these used 18 vCPU-minutes."]}}